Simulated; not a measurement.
{"formula": "Cu6Au2Al", "space_group": "C2/m", "property": "Mössbauer parameters", "of": {"nucleus": "197Au"}, "method": {"name": "r²SCAN", "program": "dft", "known_error": "Those of linear gold(I) were 11 to 38% too small, and those of square-planar gold(III) up to 1.9 mm/s off, most of all where the measured one is near zero."}, "notes": ["Spin–orbit coupling is left out, which can move the gradients at and beside Au. In our tests it moved some heavy elements' by next to nothing, and Bi's in Bi₂Se₃ by over half.", "The line was fitted to shifts from −1.47 to +2.45 mm/s, so one outside that range may be further off."], "values": {"sites": {"Au": {"isomer_shift_mm_per_s": null, "quadrupole_splitting_mm_per_s": 0.98, "Vzz_1e21_V_per_m2": 8.53, "asymmetry": 0.72, "Vzz_axis": "at 80° to its shortest bond (to Cu)"}}}, "structure": {"cell": {"a": 5.879, "b": 12.037, "c": 3.589, "beta": 106.87}, "sites": [["Cu", "4i", 0.3428, 0, 0.1723], ["Cu", "8j", 0.1573, 0.3489, 0.3341], ["Au", "4g", 0, 0.1618, 0], ["Al", "2c", 0, 0, 0.5]], "relaxed_in": "r²SCAN", "starting_structure": "a calculated one from the Alexandria database"}, "ground_state": {"method": "r²SCAN", "program": "dft", "energy_above_hull_meV_per_atom": 75, "magnetic_order": "none"}, "notes_on_the_results": {"notes": ["The parameters are for atoms at rest. Velocities are for the γ ray of 77.3 keV. The splitting has the sign of eQVzz, for the ground level's tabulated quadrupole moment Q of +547 mb (Stone, IAEA, INDC(NDS)-0833, 2021).", "At Au the isomer shift comes out as +3.41 mm/s.", "By Löwdin's projections in the DFT code, Au's d orbitals hold 9.70 electrons, and dxy + dx²−y² − (dxz + dyz)/2 − dz² is 0.00, with z along the axis of Vzz. These counts move charge from anions to cations, so they compare only between sites with like neighbours, and to about 0.03 electron. A positive imbalance makes Vzz more positive, but uneven p orbitals, which aren't counted, often outweigh it.", "The isomer shift is against a source in Pt, from the density at the nucleus by a straight line that is fitted to the measured shifts of 12 sites. It misses those by nearly a fifth of their range, so the shift isn't given as a value."]}, "run_times": {"this_property": ["r²SCAN single point with electric field gradients (9 atoms, 3,456 k-points): 43 s on 16 vCPUs (Intel Xeon).", "r²SCAN single point with electric field gradients on a coarser k-mesh as a check (9 atoms, 1,620 k-points): 2.3 min on 4 vCPUs (Intel Xeon).", "r²SCAN single point (9 atoms, 672 k-points): 17 s on 16 vCPUs (AMD EPYC).", "Together these used 25 vCPU-minutes."]}}